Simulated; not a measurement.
{"formula": "K2Cd2(SO4)3", "space_group": "P2_12_12_1", "property": "relaxed structure and formation energy", "method": {"name": "r²SCAN", "program": "dft", "known_error": "On oxides and halides in our tests, it missed measured formation enthalpies by 0.07 eV per atom and volumes by 1% on average. Its competing phases and elements may have used any of our builds. Put on one zero, their energies agreed within 0.13 meV per atom in nine of ten, but about one magnetic run in fifty ended in another state."}, "notes": ["A learned potential took the relaxation's first steps, and DFT finished it. No distortion of lower symmetry was looked for, except any that an order of spins or orbitals brings, so the crystal may be unstable against one.", "The hull is built from a list of measured and predicted phases of these elements, in the same method. Most of those were relaxed by a learned potential and then loosely by DFT, which in a few left the potential's cell as it was.", "A label such as K1 counts that element's sites, in the structure's order.", "The formation energy is relative to bcc K, hcp Cd, orthorhombic S₈ and O₂ molecules.", "The gap in r²SCAN is typically 20 to 30% too narrow, by our tests."], "structure": {"cell": {"a": 10.165, "b": 10.211, "c": 10.307}, "sites": [["K", "4a", 0.0623, 0.0328, 0.0608], ["K", "4a", 0.1939, 0.33, 0.6853], ["Cd", "4a", 0.0723, 0.8959, 0.4096], ["Cd", "4a", 0.1686, 0.6967, 0.841], ["S", "4a", 0.0269, 0.2112, 0.3713], ["S", "4a", 0.132, 1.0006, 0.7147], ["S", "4a", 0.2504, 0.3871, 0.0055], ["O", "4a", 0.0136, 0.5793, 0.1758], ["O", "4a", 0.0308, 0.0981, 0.6826], ["O", "4a", 0.0385, 0.3024, 0.261], ["O", "4a", 0.074, 0.7615, 0.0382], ["O", "4a", 0.0761, 0.9009, 0.8043], ["O", "4a", 0.1177, 0.3301, 0.9882], ["O", "4a", 0.1571, 0.2015, 0.4357], ["O", "4a", 0.1553, 0.6902, 0.4269], ["O", "4a", 0.1798, 0.9336, 0.5957], ["O", "4a", 0.2078, 0.6092, 0.6428], ["O", "4a", 0.2447, 0.0683, 0.7758], ["O", "4a", 0.2449, 0.4764, 0.4565]], "relaxed_in": "r²SCAN", "before_relaxation": {"source": "a measured one from the Crystallography Open Database", "space_group": "P2_12_12_1", "cell": {"a": 10.166, "b": 10.208, "c": 10.284}, "sites": [["K", "4a", 0.0612, 0.0376, 0.0556], ["K", "4a", 0.1926, 0.3301, 0.6866], ["Cd", "4a", 0.0742, 0.8984, 0.4097], ["Cd", "4a", 0.1687, 0.6932, 0.841], ["S", "4a", 0.0257, 0.2142, 0.372], ["S", "4a", 0.1313, 0.9998, 0.716], ["S", "4a", 0.2469, 0.3845, 0.0066], ["O", "4a", 0.0115, 0.5822, 0.1739], ["O", "4a", 0.0294, 0.0966, 0.6884], ["O", "4a", 0.0329, 0.3054, 0.2626], ["O", "4a", 0.076, 0.7596, 0.0361], ["O", "4a", 0.078, 0.8944, 0.7988], ["O", "4a", 0.1157, 0.3286, 0.9897], ["O", "4a", 0.1571, 0.2101, 0.4349], ["O", "4a", 0.1591, 0.6943, 0.4313], ["O", "4a", 0.1825, 0.9438, 0.5939], ["O", "4a", 0.2133, 0.6079, 0.6431], ["O", "4a", 0.2406, 0.0656, 0.7816], ["O", "4a", 0.2466, 0.4809, 0.4549]]}}, "values": {"formation_energy_eV_per_atom": -1.735, "energy_above_hull_meV_per_atom": 0, "cohesive_energy_eV_per_atom": 4.2, "band_gap_eV": 4.68, "gap_is_direct": true, "least_direct_gap_eV": 4.68, "density_g_per_cm3": 3.67, "volume_Å3_per_atom": 14.08, "magnetic_order": "none", "dimensions_of_bonding": 3, "is_polar": false, "nearest_neighbours_Å": {"S–O": 1.47, "Cd–O": 2.24, "K–O": 2.67}, "neighbours": {"K1": "9 O at 2.67 to 3.18 Å [3 more O at 3.45 to 3.54 Å]", "K2": "10 O at 2.84 to 3.22 Å [1 more O at 3.48 Å]", "Cd1 and Cd2": "6 O at 2.24 to 2.34 Å [CdO₆ octahedron, angles 74 to 115°]", "S1, S2 and S3": "4 O at 1.47 to 1.49 Å", "O1, O4, O5, O8 and O11": "1 S at 1.48 to 1.49 Å, 1 Cd at 2.25 to 2.34 Å (S–O–Cd 121 to 160°) and 2 K at 2.74 to 3.13 Å", "O2, O3, O7 and O10": "1 S at 1.47 to 1.48 Å, 1 Cd at 2.27 to 2.30 Å (S–O–Cd 118 to 161°) and 1 K at 2.89 to 3.16 Å", "O6": "1 S at 1.48 Å, 1 Cd at 2.30 Å (S–O–Cd 127°) and 2 K at 3.18 and 3.22 Å", "O9": "1 S at 1.49 Å, 1 Cd at 2.24 Å (S–O–Cd 129°) and 1 K at 2.67 Å", "O12": "1 S at 1.48 Å, 1 Cd at 2.30 Å (S–O–Cd 152°) and 2 K at 2.84 and 3.18 Å"}, "shortest_distances_of_other_pairs_Å": {"K–S": 3.35, "K–Cd": 3.82}, "lowest_mixture_of_other_formulas": [{"formula": "CdSO4", "space_group": "Pmn2_1", "share_of_atoms": 0.632, "formation_energy_eV_per_atom": -1.533, "structure_is_from": "the Materials Project"}, {"formula": "K2SO4", "space_group": "Pnma", "share_of_atoms": 0.368, "formation_energy_eV_per_atom": -2.047, "structure_is_from": "the Materials Project"}], "energy_above_that_mixture_meV_per_atom": -13}, "measured": ["Measured at an unlisted temperature: a = 10.166 Å, b = 10.208 Å and c = 10.284 Å (Abrahams and Bernstein, Journal of Chemical Physics 67, 2146, 1977; COD 1529515). The relaxed volume is 0.2% larger. In the measured cell, the relaxed fractional coordinates put every atom within 0.11 Å of its measured place.", "Measured: density 3.7 g/cm³ (orthorhombic, single crystal).", "Measured: volume 14.04 Å³/atom (diffraction)."], "notes_on_the_results": {"notes": ["Through its 6 O, each Cd shares corners with 6 S. Through its 4 O, each S shares corners with 4 Cd. That count leaves out K.", "Another structure of this formula, one from the Materials Project in space group P2_13, lies 9 meV per atom above the crystal.", "The relaxed crystal is itself among the listed phases, one from the Materials Project, and the Materials Project or the COD lists a sample in its space group.", "No moments survive from a start with parallel spins.", "The band gap is direct, at Γ."]}, "run_times": {"relaxation_and_ground_state": ["The learned potential PET-MAD, first guess at the structure, which DFT may not use (76 atoms): 22 s on 4 vCPUs (Intel Xeon).", "r²SCAN single point, 2 runs (76 atoms): 47 s (3×3×3 k-mesh, spin-polarised) and 77 s (36 k-points) on 16 vCPUs (AMD EPYC).", "r²SCAN relaxation (76 atoms, 3×3×3 k-mesh, 5 steps): 34 s on 16 vCPUs (AMD EPYC).", "r²SCAN single point with band energies, 2 runs (76 atoms, 3×3×3 k-mesh): 24 s (bands at 4 k-points) and 3.4 min (bands at 46 k-points) on 16 vCPUs.", "Together these used 1.7 vCPU-hours."]}}